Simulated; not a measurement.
{"material": "amorphous SiO₂/largely crystalline HfO₂ with an oxide layer of 75% Eu and 25% Pr", "family": "dipole layers between amorphous silica and largely crystalline hafnia", "design": {"dopant": "Eu", "codopant": "Pr", "share": 25}, "added_cations_1e14_per_cm2": {"Eu": 5.44, "Pr": 1.81}, "method": "Learned potentials made this structure. NEP89 quenched the two films, and PET-MAD relaxed them, and then, with every mass set to 25 u, melted the middle of the stack at 5000 K, held it at 3200 K for 4.5 ps, cooled it to 1400 K in 9 ps and then to 100 K, and relaxed it. r²SCAN in VASP at 420 eV (PAW, Γ point, dipole correction) then relaxed it for up to 12 steps, towards 0.12 eV/Å. Atoms tagged 0 stayed where the potentials put them, and those tagged 2 moved as one body. A threshold shift is the vacuum step of a blank, which is the same stack with a layer of HfO₂, less this stack's. The learned potential is poor for open 4f shells, so it melted Y in place of Eu, and only the DFT relaxation tells the two apart. There Eu is trivalent, with its 4f electrons held in the core, so their levels are left out of the gap. The learned potential is poor for open 4f shells, so it melted La in place of Pr, and only the DFT relaxation tells the two apart. There Pr is trivalent, with its 4f electrons held in the core, so their levels are left out of the gap. Our DFT code has no PAW file of Eu, Gd or Yb with 4f in the core, so VASP calculated these cells. The undoped ones are our DFT code's.", "check_against_measurements": "This method missed its check: for six elements, differences between mean shifts were 0.32 V off, where 0.25 was allowed and predicting no change gives 0.44. That supports a large change's direction, and not its size. The other quantities are unchecked. No measured shift was compared for Eu. No measured shift was compared for Pr.", "limits": "There is no silicon channel, gate metal or fixed charge, and the layer was put at the interface by hand. The potentials have no explicit long-range electrostatics. PET-MAD's energies favour large dipoles more than r²SCAN's do, so it probably exaggerates differences between layers. The slab's free faces can set its gap. The melt's height is fixed by an assumed volume for each oxide, which the added thickness mostly repeats.", "note": "This is one small glass. Its step scatters from glass to glass by 0.6 to 1.2 V, depending on the layer, so only the mean of many is a prediction. A state's shares are of its weight inside VASP's PAW spheres, and another division would give other shares.", "caution": "Some of these results are doubtful; see the notes after them.", "zero_of_the_shifts": "The blank only adds HfO₂ to HfO₂, which should shift nothing, yet its vacuum step lies 0.26 ± 0.05 V from that of the stack with no layer, for an unknown cause. So the zero of these shifts is unsure by about that much, and those from the blank were mostly more negative than the measured ones.", "threshold_shift_of_all_cells_V": {"mean": -0.383, "standard_error": 0.066, "cells": 128, "mean_from_the_stack_with_no_layer": -0.118}, "r2SCAN": {"vacuum_step_hafnia_less_silica_eV": -0.612, "slab_gap_eV": 4.138, "highest_filled_state_shares": {"O": 0.91, "Si": 0.0, "Hf": 0.09, "Eu": 0.0, "Pr": 0.0}, "lowest_empty_state_shares": {"O": 0.16, "Si": 0.0, "Hf": 0.82, "Eu": 0.01, "Pr": 0.0}, "threshold_shift_V": -0.338, "largest_force_left_eV_per_angstrom": 0.251, "dopants": {"Eu": {"effective_coordination_number": 4.77, "oxygen_bond_angstrom": 2.278, "share_of_its_oxygens_on_Si": 0.64, "share_of_its_oxygens_on_Hf": 0.44}, "Pr": {"effective_coordination_number": 5.99, "oxygen_bond_angstrom": 2.458, "share_of_its_oxygens_on_Si": 0.42, "share_of_its_oxygens_on_Hf": 0.58}}, "Si_O_Si_bridges": 40, "oxygens_on_one_Si": 16, "O_O_bonds": 0}, "structure_from_the_learned_potentials": {"cell_angstrom": [10.5, 10.5, 29.0], "elements": "O O O O Si O O Si O O O Si O O Si O O Si O O O O O O O O O O Si O Si O Si O O Si O Si O O O O Si O Si O O Si O O Si Si Si O O Si O O O O O Si Si O Si Si O Si Si Si O O O O O O O O O O Hf Hf Hf Hf Hf O Hf O O Hf Hf O O O O O O O O Hf O O O Hf Hf O Hf O O Hf Hf O Hf O O Hf O O O O O O Hf O O Hf Hf Hf O O Hf Hf Hf O Hf O O O O O O O O O O O Eu Eu Eu Eu O O O Eu O Pr O Eu Pr O O O O O", "tags": "01000010101100001000110010110110011101110110101010101000111111100011011021212121222121112212122222112212122111122221211112211211211122221111122111111111111111111111", "positions_angstrom": [[1.927, 1.31, 7.545], [6.015, 4.786, 15.915], [3.949, 4.829, 5.774], [0.362, 1.265, 5.424], [1.901, 1.433, 5.912], [4.692, 8.739, 5.29], [1.269, 8.085, 12.791], [2.369, 4.428, 5.904], [1.886, 0.791, 10.045], [0.579, 6.617, 7.348], [0.882, 5.702, 11.914], [6.173, 6.028, 11.42], [9.398, 4.539, 7.125], [5.057, 4.369, 7.974], [8.849, 8.543, 5.97], [2.846, 0.21, 5.398], [2.691, 1.106, 15.872], [0.757, 1.27, 8.661], [10.086, 7.746, 5.248], [2.122, 8.178, 5.769], [6.024, 7.319, 15.499], [6.644, 5.452, 12.797], [7.41, 8.107, 5.337], [7.438, 3.297, 8.35], [5.557, 2.697, 10.067], [5.612, 6.641, 6.583], [4.708, 7.813, 9.26], [2.236, 7.138, 10.194], [5.364, 5.053, 6.544], [1.405, 2.152, 12.356], [4.494, 2.657, 11.272], [6.166, 9.104, 7.408], [8.04, 3.655, 6.873], [3.074, 3.154, 10.661], [0.306, 5.192, 9.463], [9.455, 8.694, 9.073], [9.86, 1.13, 7.857], [2.701, 10.004, 15.446], [4.281, 1.055, 11.774], [0.542, 2.611, 9.641], [2.357, 2.89, 5.35], [8.33, 9.248, 10.167], [6.896, 6.175, 16.287], [6.804, 4.389, 6.063], [1.694, 2.285, 10.796], [1.598, 4.3, 7.359], [6.236, 9.79, 11.899], [5.981, 8.136, 6.1], [6.873, 6.574, 17.888], [1.528, 5.65, 5.149], [4.858, 10.178, 11.152], [9.491, 1.085, 6.27], [6.131, 3.881, 9.119], [8.904, 10.156, 5.818], [3.611, 9.394, 7.596], [0.962, 7.053, 5.83], [4.955, 3.273, 12.676], [6.936, 7.406, 11.095], [10.203, 7.578, 10.146], [0.2, 9.75, 9.068], [6.468, 5.101, 10.113], [7.555, 8.801, 11.572], [3.791, 7.497, 10.547], [8.875, 8.168, 7.544], [4.966, 9.235, 8.487], [0.256, 5.11, 7.863], [3.279, 3.582, 15.488], [0.781, 6.365, 10.438], [3.306, 9.262, 5.996], [1.027, 6.564, 13.307], [5.173, 10.386, 9.578], [8.444, 2.309, 6.05], [2.446, 6.522, 23.789], [2.487, 0.104, 20.152], [2.442, 1.273, 23.792], [6.293, 10.219, 20.182], [5.944, 8.962, 23.848], [5.794, 5.473, 20.183], [4.191, 1.312, 21.837], [2.778, 8.957, 16.675], [9.445, 5.151, 22.317], [4.194, 2.566, 23.422], [0.695, 7.814, 23.419], [3.929, 6.295, 19.554], [7.693, 7.815, 23.419], [0.509, 1.082, 17.507], [7.686, 5.715, 19.548], [9.332, 0.26, 20.235], [7.693, 1.315, 21.837], [0.694, 2.564, 23.42], [0.632, 0.946, 19.568], [2.445, 8.963, 23.851], [8.189, 8.758, 13.067], [0.696, 4.036, 22.031], [0.69, 1.314, 21.836], [2.445, 3.714, 23.849], [9.443, 6.519, 23.79], [7.692, 6.565, 21.835], [6.008, 2.292, 19.685], [9.48, 10.19, 17.099], [5.942, 6.521, 23.789], [9.444, 3.71, 23.843], [0.465, 9.336, 18.77], [2.447, 10.401, 22.322], [10.088, 8.894, 14.094], [5.944, 1.272, 23.792], [5.944, 5.151, 22.318], [8.18, 1.208, 17.955], [9.615, 5.383, 20.255], [8.062, 1.931, 19.796], [4.107, 1.704, 19.654], [7.694, 9.288, 22.032], [5.944, 10.401, 22.322], [9.445, 8.959, 23.843], [5.945, 3.713, 23.846], [6.786, 8.805, 18.959], [4.192, 6.562, 21.832], [4.814, 8.143, 19.001], [7.429, 9.411, 17.178], [2.039, 2.525, 19.257], [4.101, 10.02, 14.564], [4.194, 4.036, 22.032], [4.194, 7.813, 23.419], [7.824, 3.914, 18.769], [9.994, 2.72, 19.76], [7.695, 2.566, 23.42], [3.081, 9.222, 18.636], [2.333, 2.673, 17.092], [4.194, 9.286, 22.033], [2.38, 5.064, 20.187], [0.687, 4.322, 19.287], [0.203, 7.598, 19.789], [9.446, 10.401, 22.32], [0.698, 9.287, 22.033], [2.445, 5.151, 22.319], [7.694, 4.037, 22.03], [2.343, 7.705, 19.783], [4.1, 2.957, 17.999], [0.391, 6.321, 18.362], [3.628, 5.908, 17.674], [8.519, 7.801, 19.525], [9.445, 1.269, 23.792], [0.693, 6.562, 21.835], [4.278, 0.316, 18.297], [1.97, 6.066, 14.517], [10.241, 10.289, 12.494], [4.036, 1.876, 14.231], [6.973, 3.723, 13.943], [10.443, 6.172, 16.197], [10.328, 1.532, 13.764], [8.382, 5.696, 15.913], [8.81, 2.885, 13.612], [10.086, 6.785, 14.029], [3.901, 5.69, 15.645], [9.997, 8.391, 16.152], [6.285, 2.758, 17.303], [4.533, 6.395, 11.441], [1.141, 9.502, 11.123], [6.531, 9.592, 14.994], [6.012, 1.807, 15.03], [9.097, 0.068, 15.144], [0.902, 4.085, 17.261], [1.299, 9.96, 14.644], [3.676, 9.012, 11.284]]}, "structure_after_r2SCAN": {"cell_angstrom": [10.5, 10.5, 29.0], "elements": "O O O O Si O O Si O O O Si O O Si O O Si O O O O O O O O O O Si O Si O Si O O Si O Si O O O O Si O Si O O Si O O Si Si Si O O Si O O O O O Si Si O Si Si O Si Si Si O O O O O O O O O O Hf Hf Hf Hf Hf O Hf O O Hf Hf O O O O O O O O Hf O O O Hf Hf O Hf O O Hf Hf O Hf O O Hf O O O O O O Hf O O Hf Hf Hf O O Hf Hf Hf O Hf O O O O O O O O O O O Eu Eu Eu Eu O O O Eu O Pr O Eu Pr O O O O O", "tags": "01000010101100001000110010110110011101110110101010101000111111100011011021212121222121112212122222112212122111122221211112211211211122221111122111111111111111111111", "positions_angstrom": [[1.927, 1.31, 7.545], [5.585, 4.66, 15.805], [3.949, 4.829, 5.774], [0.362, 1.265, 5.424], [1.901, 1.433, 5.912], [4.692, 8.739, 5.29], [0.981, 7.954, 12.7], [2.369, 4.428, 5.904], [1.948, 0.8, 9.945], [0.579, 6.617, 7.348], [0.694, 5.592, 11.815], [6.107, 6.057, 11.351], [9.398, 4.539, 7.125], [5.057, 4.369, 7.974], [8.849, 8.543, 5.97], [2.846, 0.21, 5.398], [2.252, 0.992, 15.634], [0.757, 1.27, 8.661], [10.086, 7.746, 5.248], [2.122, 8.178, 5.769], [5.588, 7.217, 15.296], [6.658, 5.465, 12.685], [7.41, 8.107, 5.337], [7.438, 3.297, 8.35], [5.495, 2.73, 10.042], [5.612, 6.641, 6.583], [4.64, 7.823, 9.246], [2.166, 7.116, 10.195], [5.364, 5.053, 6.544], [1.423, 1.803, 12.332], [4.431, 2.719, 11.243], [6.166, 9.104, 7.408], [8.04, 3.655, 6.873], [2.972, 3.21, 10.708], [0.262, 5.171, 9.439], [9.414, 8.717, 9.084], [9.86, 1.13, 7.857], [2.395, 9.879, 15.248], [4.188, 1.102, 11.687], [0.476, 2.559, 9.702], [2.357, 2.89, 5.35], [8.246, 9.27, 10.139], [6.449, 6.072, 16.073], [6.804, 4.389, 6.063], [1.678, 2.22, 10.793], [1.598, 4.3, 7.359], [6.143, 9.877, 11.87], [5.981, 8.136, 6.1], [6.516, 6.468, 17.663], [1.528, 5.65, 5.149], [4.764, 10.217, 11.104], [9.491, 1.085, 6.27], [6.128, 3.887, 9.108], [8.904, 10.156, 5.818], [3.611, 9.394, 7.596], [0.962, 7.053, 5.83], [4.879, 3.325, 12.643], [6.757, 7.481, 10.984], [10.103, 7.556, 10.091], [0.147, 9.794, 9.133], [6.449, 5.141, 10.051], [7.411, 8.84, 11.502], [3.712, 7.502, 10.528], [8.875, 8.168, 7.544], [4.966, 9.235, 8.487], [0.256, 5.11, 7.863], [2.871, 3.471, 15.321], [0.697, 6.376, 10.398], [3.306, 9.262, 5.996], [0.65, 6.449, 13.189], [5.152, 10.408, 9.547], [8.444, 2.309, 6.05], [1.984, 6.3, 23.494], [2.053, -0.093, 19.889], [1.98, 1.05, 23.496], [5.766, 9.995, 19.922], [5.482, 8.74, 23.552], [5.35, 5.292, 19.902], [3.729, 1.09, 21.542], [2.445, 8.788, 16.437], [8.982, 4.929, 22.022], [3.732, 2.343, 23.126], [0.233, 7.592, 23.124], [3.484, 6.128, 19.331], [7.231, 7.593, 23.124], [0.066, 0.917, 17.272], [7.255, 5.548, 19.32], [8.883, 0.063, 19.918], [7.231, 1.093, 21.541], [0.232, 2.342, 23.125], [0.21, 0.781, 19.324], [1.982, 8.74, 23.556], [7.908, 8.682, 13.033], [0.234, 3.814, 21.736], [0.228, 1.091, 21.54], [1.982, 3.491, 23.554], [8.981, 6.297, 23.494], [7.229, 6.342, 21.539], [5.59, 2.089, 19.446], [9.055, 10.003, 16.986], [5.48, 6.299, 23.494], [8.982, 3.488, 23.547], [0.06, 9.165, 18.519], [1.984, 10.179, 22.027], [9.743, 8.775, 14.013], [5.482, 1.05, 23.496], [5.482, 4.929, 22.023], [7.724, 1.092, 17.701], [9.149, 5.153, 19.995], [7.637, 1.772, 19.536], [3.696, 1.507, 19.409], [7.232, 9.065, 21.736], [5.482, 10.179, 22.026], [8.982, 8.737, 23.547], [5.482, 3.491, 23.551], [6.36, 8.595, 18.739], [3.73, 6.34, 21.537], [4.383, 7.945, 18.749], [7.026, 9.249, 17.005], [1.609, 2.343, 19.027], [3.792, 9.94, 14.38], [3.732, 3.813, 21.737], [3.732, 7.591, 23.124], [7.387, 3.769, 18.515], [9.561, 2.532, 19.498], [7.232, 2.343, 23.125], [2.674, 9.039, 18.4], [1.942, 2.54, 16.891], [3.732, 9.063, 21.737], [1.935, 4.883, 19.93], [0.242, 4.135, 19.065], [-0.205, 7.442, 19.545], [8.984, 10.178, 22.024], [0.236, 9.065, 21.738], [1.982, 4.928, 22.024], [7.231, 3.815, 21.735], [1.911, 7.532, 19.542], [3.687, 2.81, 17.818], [-0.051, 6.132, 18.154], [3.139, 5.754, 17.471], [8.123, 7.633, 19.311], [8.982, 1.046, 23.497], [0.231, 6.34, 21.54], [3.807, 0.158, 18.015], [1.473, 5.89, 14.451], [9.896, 10.288, 12.496], [3.778, 1.827, 14.074], [6.979, 3.798, 13.984], [10.044, 5.887, 15.964], [10.281, 1.436, 13.968], [7.891, 5.546, 15.58], [8.945, 3.046, 13.917], [9.668, 6.686, 13.792], [3.505, 5.657, 15.425], [9.606, 8.221, 15.989], [5.861, 2.622, 17.11], [4.459, 6.375, 11.4], [1.038, 9.662, 11.287], [6.233, 9.577, 14.814], [5.789, 1.596, 14.925], [8.759, -0.072, 15.044], [0.458, 3.88, 17.057], [1.01, 9.767, 14.438], [3.63, 9.017, 11.274]]}, "notes_on_the_results": {"known_limit": "Where our DFT code holds a lanthanide's 4f shell in the core, it uses pslibrary's PAW files with an added f projector. That projector was set by agreement with VASP, so a repeat in VASP isn't wholly independent. "}, "run_times": ["melt and quench of 2 cells with the learned potential PET-MAD, 64 runs (164 atoms): 2,054 to 5,279 s each on 4 vCPUs (AMD EPYC, Intel Xeon).", "r²SCAN relaxation in VASP, 128 runs (164 atoms): 1,186 to 5,922 s each on 16 vCPUs (AMD EPYC, Intel Xeon).", "HSE06 single point in VASP, 4 runs (164 atoms): 1,214 to 2,394 s each on 16 vCPUs (AMD EPYC)."]}